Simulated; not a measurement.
{"formula": "NiRh2Te2", "space_group": "Ibam", "property": "optical response and colour of a metal", "method": {"name": "r²SCAN", "program": "dft", "known_error": "In our tests on 21 metals, its reflectance near 633 nm missed the measured one by 4 percentage points in the median, but by 19 to 28 in copper, TiN and AuAl₂, and in an earlier test by 38 in VN."}, "notes": ["The spectrum is that of independent particles, without local fields or spin–orbit coupling. The free electrons' damping isn't calculated, but taken as 0.1 eV. The transitions between bands are smeared by 0.1 eV, and their lifetimes, which would smooth peaks and dips, are left out.", "A reflectance is a flat surface's at normal incidence, and the colour is that of its mirror reflection in daylight. They and ε are means over polarisations. The film is free-standing and has that mean ε, and the sunlight is AM1.5G. The sphere is far smaller than the wavelength, and a value for a range is a mean over photon energy.", "The lowest plasmon is taken as the first energy at which ε₁ rises through zero with an ε₂ under 2, or under 5 if that zero is sharp. The strongest peak of energy loss can lie far higher. Over 8 eV ε₁ often grazes zero, so the plasmon can be many eV wide, and another zero could have counted. Its energy hasn't been tested against measurement."], "structure": {"cell": {"a": 6.337, "b": 10.803, "c": 5.075}, "sites": [["Ni", "4a", 0, 0, 0.25], ["Rh", "8j", 0.1345, 0.3916, 0], ["Te", "8j", 0.2346, 0.1464, 0]], "relaxed_in": "r²SCAN", "starting_structure": "a calculated one from the Open Quantum Materials Database"}, "values": {"unscreened_plasma_energy_of_free_electrons_eV": 2.94, "least_unscreened_plasma_energy_over_polarisations_eV": 2.54, "polarisation_of_plasmon_and_onset": "along b", "lowest_plasmon_eV": 19.27, "interband_onset_eV": null, "reflectance_percent": {"450 nm": 57, "550 nm": 56, "633 nm": 57, "650 nm": 57}, "permittivity_at_633_nm": {"ε1": -0.58, "ε2": 25}, "interband_ε2": {"0.5 eV": 54, "0.75 eV": 46, "1 eV": 35, "1.25 eV": 33, "1.5 eV": 34, "2 eV": 25, "3 eV": 13, "5 eV": 6.6}, "plasmonic_quality_−ε1/ε2_at_633_nm": 0.02, "colour_CIELAB": {"L*": 80, "a*": 0, "b*": 0, "C*": 0}, "sunlight_absorbed_by_an_opaque_piece_percent": 41, "daylight_through_a_10_nm_film_percent": 20, "width_of_hyperbolic_range_eV": 0.0, "absorption_of_a_small_sphere_in_water_um2_per_um3": {"400 to 700 nm": 15, "700 to 1350 nm": 4.1}, "mean_interband_ε2_from_800_to_2500_nm": 39}, "ground_state": {"method": "r²SCAN", "program": "dft", "energy_above_hull_meV_per_atom": 32, "magnetic_order": "none"}, "notes_on_the_results": {"notes": ["The free electrons' plasma energy is 2.94 eV (2.5 along a, 3.2 along b and 3.0 along c). The plasmon is given for light polarised along b, where the crystal conducts best. That polarisation's ε₁ first rises through zero at 0.42 eV, but with an ε₂ of 68 that is too damped to count as a plasmon. The lowest zero that is sharp, or has little loss, is the plasmon at 19.27 eV.", "For light polarised along b, the ε₂ of the transitions between bands is already over 1 at 0.3 eV, the lowest energy that is looked at, so no onset is given. A clear window, in which it stays under 1 just above the plasmon, is looked for only where the plasmon lies under 5 eV.", "At 633 nm, by axis, ε is 2.9 + 22i along a, 0.89 + 20i along b and −5.5 + 34i along c. Depending on the polarisation, it reflects 53% along a, 53% along b and 65% along c, a contrast of 12 points.", "The absorption of a small sphere of it in water has no strong, clear peak between 0.5 and 5 eV, but rises to 57 μm² per μm³ by 5 eV. The sphere's plasmon needs ε₁ near −3.5 and a small ε₂.", "From 1.26 eV to 2.71 eV, ε₁ is negative for one polarisation and positive for another, and that is the widest of several such stretches. But to count as hyperbolic it has to be larger in size than ε₂ in both, and no such range is 0.05 eV wide. Within that stretch it comes nearest at 1.60 eV, where ε is 2.9 + 28i along a, −6.8 + 30i along b and 10 + 44i along c."]}, "run_times": {"this_property": ["r²SCAN single point with independent-particle optics (10 atoms, 432 k-points, 167 bands, k·p interpolation between the k-points): 2.8 min on 4 vCPUs (AMD EPYC)."]}}